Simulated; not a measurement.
{"formula": "WOF4", "space_group": "I4", "property": "point defect", "of": {"defect": "Cl on O's site"}, "method": {"name": "HSE06 supercell at one k-point, with the atoms held where r²SCAN+rVV10 left them after a search in PBEsol, and corrected for its size", "program": "VASP 6.6.1, with our DFT code for the band gap and the permittivities, and pydefect 0.10.1 for the correction"}, "notes": ["Charges from +1 to −3 were calculated, in a supercell of 60 atoms whose images lie 9.8 Å apart. There, at one mean-value k-point, away from Γ, VASP relaxed 14 defect structures with PBEsol, and then, with r²SCAN+rVV10, the best at each charge that the defect held. A relaxation stops, often at its first step in the second functional, once it is predicted to gain under 4 meV more in the first or 8 meV in the second, and that gain is counted. One that runs out of steps may have up to 50 meV left. The size correction (after Kumagai and Oba) uses a static permittivity of 4.0 to 5.6 by axis.", "Only the nearest neighbours are listed, so longer bonds may be left out.", "In such a compound of W, HSE06's gap may be too wide as well as too narrow, and the levels' depths err with it.", "The remaining notes are on the crystal's structure and ground state.", "In a wide-gap oxide of Ti, V, Nb, Ta, Mo or W, the gap in r²SCAN+rVV10 is typically 0 to 15% below the measured edge of absorption, by our tests.", "With spin–orbit coupling a gap in r²SCAN+rVV10 is usually too narrow, so it needn't be nearer the real one than the gap without."], "caution": "Some of these results are doubtful; see the notes after them.", "structure": {"cell": {"a": 6.317, "c": 3.955}, "sites": [["W", "2a", 0, 0, 0], ["O", "2a", 0, 0, 0.4346], ["F", "8c", 0.0857, 0.2746, 0.9186]], "relaxed_in": "r²SCAN+rVV10", "starting_structure": "a calculated one from the Materials Project"}, "values": {"host_band_gap_eV": 6.28, "stable_charges": [1, 0], "further_charges_may_be_stable": true, "transition_levels": [{"charges": "+1/0", "above_valence_band_eV": 4.06, "below_conduction_band_eV": 2.22}]}, "ground_state": {"method": "r²SCAN+rVV10", "program": "our DFT code", "energy_above_hull_meV_per_atom": 0, "magnetic_order": "none"}, "notes_on_the_results": {"notes": ["VASP then ran HSE06 on two of the defect's structures and on the perfect cell, with the atoms held. Those are the states that were stable in r²SCAN or might become so, and the hybrid hasn't tested any other charge. The valence-band top is the perfect cell's highest level, moved by r²SCAN's step from its k-point to the true top, and the gap of 6.3 eV is HSE06's by our DFT code. These values leave out spin–orbit coupling, which narrows the ground state's gap by 0.13 eV.", "As the Fermi level rises through the gap, the defect's charge goes from +1 to 0. (+1/0) lies 4.06 eV above the valence-band top and 2.22 eV below the conduction-band bottom. No negative state was found to be stable in the gap (but no starting structure put a second electron into the first one's distortion).", "Counting from the valence-band top, the study from r²SCAN+rVV10's energies, in the same gap, has (+1/0) at 3.58 eV. That study's energy at a charge of 0 isn't plain r²SCAN's, whose self-interaction tends to spread a carrier. The trapped electron's energy is taken from its orbital, as calculated in the same structure without that carrier.", "At a charge of +1, it has 2 W at 2.23 to 2.60 Å, where O had 2 W at 1.72 to 2.24 Å. At a charge of 0, with one unpaired electron and 52% of the atoms' spin on one W, it has 2 W at 2.33 to 2.50 Å and 2 F at 2.82 Å, where O had 2 W at 1.72 to 2.24 Å and 2 F at 2.64 Å.", "With self-interaction taken out, the study in r²SCAN traps an electron 2.70 eV from the conduction-band bottom, at a charge of 0. Methods can differ by half an eV or more on such a carrier, even on one structure.", "At a charge of −1 the extra electrons spread widely from each of the search's usual starting structures that settled in PBEsol, whose conduction band lies too low. So two distorted starting structures were relaxed again at a k-point where that band lies 0.06 eV higher. None gave a settled structure with those electrons localised in the gap. A DX centre isn't ruled out."], "on_the_method": {"known_error": "Twenty donors' levels were 0.13 eV from measured ones on average, but the eight deeper than 0.1 eV were 0.3 off and the worst 1.2."}}, "run_times": {"this_property": ["Our DFT code, r²SCAN single point, 2 runs (6 atoms): 5 s (108 k-points) and 9 s (500 k-points) on 4 vCPUs (AMD EPYC).", "Our DFT code, r²SCAN single point with band energies, 3 runs (6 atoms, 108 k-points): from 6 s (bands at 59 k-points) to 10 s (bands at 113 k-points) on 4 vCPUs (AMD EPYC), summing to 22 s.", "Our DFT code, HSE06 single point with band energies (6 atoms, 81 k-points, bands at 5 k-points): 18 s on 16 vCPUs (AMD EPYC).", "Our DFT code, r²SCAN single point with band energies (6 atoms, 360 k-points, bands at 4 k-points): 7 s on 4 vCPUs (AMD EPYC).", "Our DFT code, r²SCAN DFPT Γ-point phonons, permittivity and Born charges with their ground state (6 atoms, 108 k-points, further k-points of its own for the field's response): 46 s on 4 vCPUs (Intel Xeon Platinum 8223CL).", "pydefect, finite-size charge corrections, 22 runs: 2 to 3 s each on 4 vCPUs, summing to 50 s.", "Its runs, timed or not, include those on the perfect crystal, and the semilocal search for the defect's structures."]}}